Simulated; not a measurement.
{"formula": "Hf2ON2", "space_group": "P1", "property": "band gap under pressure", "method": {"name": "r²SCAN, from cells of slightly less and more volume with the shape and atoms relaxed, at 0 K", "program": "dft", "known_error": "In our tests of r²SCAN on nine mostly stiff crystals without moments, the gap's dE/d ln V was on average 1.0 eV from the measured one and its dE/dP 7 meV per GPa, though a soft crystal's error per GPa can be many times that."}, "notes": ["The slopes leave out spin–orbit coupling, which can change them.", "The remaining notes are on the crystal's structure and ground state.", "The gap in r²SCAN is typically 20 to 30% too narrow, by our tests."], "caution": "Some of these results are doubtful; see the notes after them.", "structure": {"cell": {"a": 8.698, "b": 8.701, "c": 8.708, "alpha": 109.4, "beta": 109.53, "gamma": 109.43}, "sites": [["Hf", "1a", 0, 0, 0], ["Hf", "1a", 0.0003, 0.4988, 0.5009], ["Hf", "1a", 0.0344, 0.7406, 0.2729], ["Hf", "1a", 0.2194, 0.9568, 0.745], ["Hf", "1a", 0.2521, 0.2051, 0.4489], ["Hf", "1a", 0.2537, 0.7054, 0.961], ["Hf", "1a", 0.295, 0.5288, 0.2456], ["Hf", "1a", 0.4754, 0.2478, 0.2118], ["Hf", "1a", 0.5093, 0.9967, 0.4893], ["Hf", "1a", 0.517, 0.4935, 0.0045], ["Hf", "1a", 0.5349, 0.7457, 0.7899], ["Hf", "1a", 0.7242, 0.4474, 0.744], ["Hf", "1a", 0.7468, 0.271, 0.0279], ["Hf", "1a", 0.7627, 0.78, 0.5295], ["Hf", "1a", 0.7833, 0.0215, 0.2396], ["Hf", "1a", 0.9593, 0.2307, 0.707], ["O", "1a", 0.0412, 0.4783, 0.2586], ["O", "1a", 0.0583, 0.2698, 0.5133], ["O", "1a", 0.2305, 0.4444, 0.9603], ["O", "1a", 0.2417, 0.9545, 0.006], ["O", "1a", 0.2792, 0.0042, 0.5434], ["O", "1a", 0.4547, 0.4559, 0.7199], ["O", "1a", 0.4911, 0.7478, 0.5279], ["O", "1a", 0.7694, 0.7133, 0.751], ["N", "1a", 0.0183, 0.0378, 0.7728], ["N", "1a", 0.2254, 0.2646, 0.2304], ["N", "1a", 0.2642, 0.7612, 0.2222], ["N", "1a", 0.2782, 0.7323, 0.7202], ["N", "1a", 0.4671, 0.2165, 0.9463], ["N", "1a", 0.5105, 0.227, 0.4607], ["N", "1a", 0.5352, 0.759, 0.0387], ["N", "1a", 0.5472, 0.5265, 0.2664], ["N", "1a", 0.732, 0.9792, 0.4498], ["N", "1a", 0.7351, 0.2541, 0.271], ["N", "1a", 0.7412, 0.2135, 0.7655], ["N", "1a", 0.7618, 0.0201, 0.9773], ["N", "1a", 0.7771, 0.5358, 0.0278], ["N", "1a", 0.958, 0.7177, 0.4792], ["N", "1a", 0.9708, 0.5035, 0.7343], ["N", "1a", 0.9977, 0.9504, 0.2273]], "relaxed_in": "r²SCAN", "starting_structure": "a calculated one from the Materials Project"}, "values": {"gap_slope_with_pressure_meV_per_GPa": -3.6, "gap_slope_with_log_volume_eV": 0.81, "least_direct_gap_slope_with_log_volume_eV": 0.81, "hydrostatic_bulk_modulus_GPa": 226}, "ground_state": {"method": "r²SCAN", "program": "dft", "energy_above_hull_meV_per_atom": 0, "band_gap_eV": 2.47, "band_gap_with_spin_orbit_eV": 2.47, "magnetic_order": "none"}, "notes_on_the_results": {"notes": ["With 2% less and more volume (steps of 0.02 in ln V), and the shape and atoms relaxed, the pressure changes by +4.72 and −4.33 GPa, which is a bulk modulus of 226 GPa. Each 1% of volume changes a by 0.31%, b by 0.33% and c by 0.34%, and the angles too.", "The r²SCAN gap changes by −17 meV when squeezed and by +15 meV when stretched, so dE/d ln V is 0.81 eV and dE/dP is −3.6 meV per GPa.", "The gap stays direct, so the least direct gap has nearly the same slope.", "A slope of under 1 eV in the volume is within the method's error, so even its sign is unsure."]}, "run_times": {"this_property": ["r²SCAN relaxation in a fixed cell, 9 runs (40 atoms, 96 k-points): from 1.8 min (3 steps) to 5.8 min (5 steps) on 16 vCPUs, summing to 35 min.", "r²SCAN single point with band energies, 3 runs (40 atoms, 3×3×3 k-mesh, bands at 52 k-points): 29 to 63 s each on 16 vCPUs, summing to 2.4 min.", "Together these used 9.9 vCPU-hours."]}}